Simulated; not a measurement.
{"formula": "Au2SbTe2", "space_group": "P-3m1", "property": "orbital make-up of the electronic states", "method": {"name": "r²SCAN+rVV10, with Löwdin's projections of the states", "program": "our DFT code", "known_error": "In our tests on 61 crystals, our DFT code and VASP agreed within 0.05 eV on a centre and 1 point on a share nine times in ten, but another choice of orbitals often changes a share by 10 to 60% of itself, and typically moves a centre by 0.1 eV, or by 0.3 for an early metal's d and 0.7 for a metal's p."}, "notes": ["Our DFT code projects the states on free atoms' orbitals, made orthogonal by Löwdin's method, and our own script averages over energy, so counts and shares are approximate.", "A shell's centre is the mean energy of the middle 80% of its filled states, over all its element's atoms, and its marks are the means around their 10% and 90% points. Its count includes its share of the bonds, so a formally empty shell has one too.", "Energies are from the Fermi level, and states are counted down to −12 eV, or −17 for Sb 5s, Sb 5p, Te 5s and Te 5p. A shell may have gaps between its marks, so its centre is a mean and needn't be a level. Weight in a distant band can pull a mark far out, and the centre too.", "Densities of states are of both spins, and are converged to about 5%, except beside narrow peaks and in dips. Those at the Fermi level are averaged over about 0.1 eV, so beside a steep edge they take in its tail.", "The rest of the states lies in shells that aren't named, such as most elements' outer s, or in no orbital, as between the atoms. Most metals' empty p shells aren't projected on, so their neighbours' counts and shares take in part of that weight.", "These states are calculated without spin–orbit coupling, which would split Au 5d, Sb 5p and Te 5p."], "structure": {"cell": {"a": 4.055, "c": 8.925}, "sites": [["Au", "2d", "1/3", "2/3", 0.1854], ["Sb", "1a", 0, 0, 0], ["Te", "2d", "1/3", "2/3", 0.6508]], "relaxed_in": "r²SCAN+rVV10", "starting_structure": "a calculated one from the Alexandria database"}, "values": {"filled_shells": {"Au 5d": {"electrons_per_atom": 9.6, "centre_eV": -4.85, "lower_mark_eV": -5.9, "upper_mark_eV": -3.2}, "Sb 5s": {"electrons_per_atom": 1.9, "centre_eV": -9.2, "lower_mark_eV": -10.6, "upper_mark_eV": -2.8}, "Sb 5p": {"electrons_per_atom": 3.3, "centre_eV": -3.44, "lower_mark_eV": -6.3, "upper_mark_eV": -0.6}, "Te 5s": {"electrons_per_atom": 1.9, "centre_eV": -11.3, "lower_mark_eV": -12.4, "upper_mark_eV": -5.8}, "Te 5p": {"electrons_per_atom": 4.3, "centre_eV": -2.87, "lower_mark_eV": -5.9, "upper_mark_eV": -0.4}}, "states_at_the_fermi_level_per_eV_per_atom": 0.55, "mean_states_per_eV_per_atom_in_ranges_from_the_fermi_level": {"−1.5 to 0 eV": 0.67, "−0.3 to 0 eV": 0.62, "0 to 0.3 eV": 0.5, "0 to 1.5 eV": 0.38}, "shares_at_the_fermi_level_percent": {"Te 5p": 63, "Sb 5p": 17, "Au 5d": 11, "Sb 5s": 1, "Te 5s": 1, "the rest": 8}, "states_at_the_fermi_level_per_eV_per_atom_of_its_element": {"Au 5d": 0.15, "Sb 5s": 0.036, "Sb 5p": 0.45, "Te 5s": 0.009, "Te 5p": 0.85}}, "ground_state": {"method": "r²SCAN+rVV10", "program": "our DFT code", "energy_above_hull_meV_per_atom": 109, "magnetic_order": "none"}, "notes_on_the_results": {"notes": ["Within 1.5 eV of the Fermi level the density of states, per eV and atom and averaged over about 0.1 eV, is highest (0.73) at −0.40 eV. Within 1.5 eV of the Fermi level it is lowest (0.32) at +1.40 eV."]}, "run_times": {"this_property": ["Our DFT code, r²SCAN+rVV10 single point with density of states (5 atoms, 400 k-points, 2,888-point k-mesh for the density of states): 23 s on 16 vCPUs (Intel Xeon)."]}}